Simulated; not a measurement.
{"formula": "Y12Co6Pd", "space_group": "Im-3", "property": "magnetic ordering temperature, exchange couplings and magnons", "method": {"name": "r²SCAN linear response, with a classical Monte Carlo", "program": "The DFT code and UppASD 6.0.2"}, "notes": ["The spins are turned slightly, with all the electrons free to relax, and the energy is mapped on E = −Σ J e·e over pairs of unit vectors, so a positive J favours parallel spins.", "The Curie–Weiss temperature is much rougher than an ordering temperature, and can have the wrong sign where couplings compete.", "A coupling's neighbours are the number of such pairs that an atom of its first site has, on average.", "The remaining notes are on the crystal's structure and ground state.", "r²SCAN puts the magnetic metals Cr, Fe and Co too low in energy beside many of their compounds, so one that has been made can seem unstable, most of all where that element is among its competing phases.", "r²SCAN can give a metal moments that are too large, or that the real one lacks, and can choose the wrong order."], "caution": "Some of these results are doubtful; see the notes after them.", "structure": {"cell": {"a": 9.632}, "sites": [["Y", "24g", 0, 0.1927, 0.2999], ["Co", "12e", 0.1119, 0, 0.5], ["Pd", "2a", 0, 0, 0]], "relaxed_in": "r²SCAN", "starting_structure": "a calculated one from the Alexandria database"}, "values": {"curie_temperature_K": null, "mean_field_temperature_K": 249, "curie_weiss_temperature_K": 249, "model_keeps_the_order": true, "magnon_bandwidth_meV": 297, "mean_spins_by_hirshfeld_partitioning_μB": {"Co": 0.74}, "chief_couplings": [{"pair": "Co–Co", "distance_Å": 2.16, "neighbours": 1, "J_meV": 43.2}, {"pair": "Co–Co", "distance_Å": 3.89, "neighbours": 4, "J_meV": 1.3}, {"pair": "Co–Co", "distance_Å": 5.99, "neighbours": 4, "J_meV": 4.0}, {"pair": "Co–Co", "distance_Å": 6.19, "neighbours": 8, "J_meV": 0.8}, {"pair": "Co–Co", "distance_Å": 7.31, "neighbours": 4, "J_meV": -1.1}, {"pair": "Co–Co", "distance_Å": 10.39, "neighbours": 4, "J_meV": -0.5}, {"pair": "Co–Co", "distance_Å": 10.39, "neighbours": 8, "J_meV": -0.2}]}, "ground_state": {"method": "r²SCAN", "program": "dft", "energy_above_hull_meV_per_atom": 62, "magnetic_order": "ferrimagnetic", "kind_of_order_is_decided_in_this_method": false}, "notes_on_the_results": {"notes": ["In this calculation it is a metal. The moment on Y (0.34 μB) counts as induced, and not as a spin. Induced moments are by Hirshfeld's partitioning. The spins of Co are given the atoms' own moments, by Hirshfeld's partitioning, since the DFT code's figure for the moment that turns with each is much smaller, or of the other sign. The magnons depend on that choice, and are rough.", "All of one atom's couplings add up to: Co +64.3 meV. The model fades them out between 12 and 24 Å, and each sum is of the faded ones, though the chief couplings are given whole.", "This order isn't quite stable in the model, but cooling it in UppASD finds nothing that is lower by a thousandth of its energy. But the DFT code, with all the couplings that its k-mesh gives and none faded out, warned that the order is unstable. So it is doubtful that the order holds, though the model keeps it.", "In a classical Monte Carlo (UppASD) it orders at 63 K, against 249 K in mean field. In two directions or three the order has next to no stiffness against a slow twist, since its couplings are weak there, or cancel. The Monte Carlo's figure then rests on what little holds the order together, and on the shape of the sample that was simulated, so it isn't given as a value. Whether and where the real crystal orders would also depend on quantum fluctuations and on the anisotropy, which is left out.", "The magnons are from linear spin-wave theory without anisotropy, and the long waves depend too much on distant couplings to be settled. The higher magnons would be broadened by the electrons' spin flips. The model holds these small moments at a fixed size, so its magnons may be far off.", "The response is on a k-mesh of 216 points, with a smearing of 0.1 eV.", "A metal's distant couplings converge slowly. In our test on 142 metals of up to 16 atoms, by the force theorem, a k-mesh 1.5 times as fine, with the couplings faded out by 36 Å, changed the mean-field temperature by a median 1%. It changed those stiffnesses and magnon speeds that we would give as values by a median 3%, and one in ten by over 14%, and it reversed the order's stability against small turns in 9 of the metals.", "The remaining notes are on the crystal's structure and ground state.", "The magnetic order is undecided, since the lowest states are too close to rank with confidence."]}, "run_times": {"this_property": ["r²SCAN single point (19 atoms, 32 k-points, spin-polarised, light settings): 33 s on 4 vCPUs (Intel Xeon).", "r²SCAN single point with exchange couplings (19 atoms, 6×6×6 k-mesh, spin-polarised): 31 min on 16 vCPUs (Intel Xeon).", "UppASD, classical Heisenberg Monte Carlo temperature scan with the model's ground state and spin waves (6 spins and 2,355 couplings per cell, supercells of some thousands of spins): 11 min on 2 vCPUs (AMD EPYC).", "Together these used 8.7 vCPU-hours."]}}